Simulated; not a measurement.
{"formula": "Sc2Zr8O19", "space_group": "P-4m2", "property": "Raman spectrum", "method": {"name": "harmonic modes at Γ, from force constants, Born charges and Raman tensors by perturbation theory in r²SCAN, with Placzek's formula for a powder's areas at 532 nm and 300 K, off resonance", "program": "The DFT code, with our own scripts for the modes, their symmetries and their areas", "known_error": "In our tests on 40 insulators, half of 110 measured Raman lines were met within 1.4%, and nine in ten within 7%; the line of largest area was the one that is measured strongest in 8 of 10 crystals (whose spectra we took from memory), and no efficiency was set against a measured one."}, "notes": ["Strongest means of largest area. Widths aren't calculated, and a narrow line may stand taller.", "Only a few kinds of bond are examined in naming a mode's motion, so it may also stretch others.", "Stability away from Γ wasn't calculated.", "The remaining notes are on the crystal's structure and ground state.", "The gap in r²SCAN is typically 20 to 30% too narrow, by our tests."], "caution": "Some of these results are doubtful; see the notes after them.", "values": {"lines_allowed_by_symmetry": 56, "strongest_line_cm-1": 308, "strongest_line_percent_of_area": 15, "strongest_line_efficiency_1e-9_per_cm_per_sr": 83, "total_efficiency_1e-9_per_cm_per_sr": 560, "lines": [{"frequency_cm-1": 34, "symmetry": "E", "area_percent_of_strongest": null, "kinetic_energy_and_motion": "Zr 53%, O 29%, Sc 18%"}, {"frequency_cm-1": 36, "symmetry": "E", "area_percent_of_strongest": null, "kinetic_energy_and_motion": "Zr 76%, O 23%"}, {"frequency_cm-1": 43, "symmetry": "B2", "area_percent_of_strongest": null, "kinetic_energy_and_motion": "O 75%, Zr 20%"}, {"frequency_cm-1": 57, "symmetry": "E", "area_percent_of_strongest": "<1", "kinetic_energy_and_motion": "Zr 81%, O 16%"}, {"frequency_cm-1": 84, "symmetry": "E", "area_percent_of_strongest": 6, "kinetic_energy_and_motion": "O 46%, Sc 30%, Zr 24%"}, {"frequency_cm-1": 92, "symmetry": "E", "area_percent_of_strongest": "<1", "kinetic_energy_and_motion": "Zr 76%, O 17%"}, {"frequency_cm-1": 94, "symmetry": "A1", "area_percent_of_strongest": 3, "kinetic_energy_and_motion": "Zr 66%, O 27%"}, {"frequency_cm-1": 105, "symmetry": "E", "area_percent_of_strongest": 1, "kinetic_energy_and_motion": "O 76%, Zr 20%; stretches Zr–O"}, {"frequency_cm-1": 123, "symmetry": "E", "area_percent_of_strongest": 3, "kinetic_energy_and_motion": "O 51%, Sc 45%; stretches Sc–O"}, {"frequency_cm-1": 126, "symmetry": "E", "area_percent_of_strongest": 1, "kinetic_energy_and_motion": "Zr 62%, O 37%"}, {"frequency_cm-1": 133, "symmetry": "B2", "area_percent_of_strongest": "<1", "kinetic_energy_and_motion": "O 51%, Zr 32%, Sc 17%"}, {"frequency_cm-1": 135, "symmetry": "E", "area_percent_of_strongest": 8, "kinetic_energy_and_motion": "Zr 71%, O 28%"}, {"frequency_cm-1": 135, "symmetry": "E", "area_percent_of_strongest": 7, "kinetic_energy_and_motion": "Zr 95%"}, {"frequency_cm-1": 143, "symmetry": "E", "area_percent_of_strongest": 2, "kinetic_energy_and_motion": "Zr 74%, O 25%"}, {"frequency_cm-1": 171, "symmetry": "A1", "area_percent_of_strongest": 22, "kinetic_energy_and_motion": "Zr 49%, O 33%, Sc 18%"}, {"frequency_cm-1": 181, "symmetry": "E", "area_percent_of_strongest": 1, "kinetic_energy_and_motion": "O 85%, Zr 15%; stretches Zr–O"}, {"frequency_cm-1": 186, "symmetry": "E", "area_percent_of_strongest": 1, "kinetic_energy_and_motion": "Sc 39%, O 35%, Zr 26%"}, {"frequency_cm-1": 208, "symmetry": "B2", "area_percent_of_strongest": 2, "kinetic_energy_and_motion": "Zr 54%, O 28%, Sc 18%"}, {"frequency_cm-1": 247, "symmetry": "E", "area_percent_of_strongest": "<1", "kinetic_energy_and_motion": "O 84%, Zr 16%; stretches Zr–O"}, {"frequency_cm-1": 248, "symmetry": "A1", "area_percent_of_strongest": 1, "kinetic_energy_and_motion": "Zr 51%, O 27%, Sc 22%"}, {"frequency_cm-1": 273, "symmetry": "B2", "area_percent_of_strongest": 12, "kinetic_energy_and_motion": "Zr 64%, Sc 18%, O 18%"}, {"frequency_cm-1": 278, "symmetry": "E", "area_percent_of_strongest": 50, "kinetic_energy_and_motion": "O 80%, Sc 17%; stretches Sc–O"}, {"frequency_cm-1": 282, "symmetry": "A1", "area_percent_of_strongest": 83, "kinetic_energy_and_motion": "O 50%, Zr 49%"}, {"frequency_cm-1": 301, "symmetry": "B2", "area_percent_of_strongest": 7, "kinetic_energy_and_motion": "O 70%, Zr 26%; stretches Zr–O"}, {"frequency_cm-1": 308, "symmetry": "A1", "area_percent_of_strongest": 100, "kinetic_energy_and_motion": "O 57%, Zr 29%"}, {"frequency_cm-1": 311, "symmetry": "B2", "area_percent_of_strongest": 44, "kinetic_energy_and_motion": "Zr 82%, O 18%"}, {"frequency_cm-1": 333, "symmetry": "E", "area_percent_of_strongest": 2, "kinetic_energy_and_motion": "O 92%; stretches Zr–O"}, {"frequency_cm-1": 340, "symmetry": "A1", "area_percent_of_strongest": 2, "kinetic_energy_and_motion": "Zr 95%"}, {"frequency_cm-1": 342, "symmetry": "B2", "area_percent_of_strongest": "<1", "kinetic_energy_and_motion": "O 89%"}, {"frequency_cm-1": 380, "symmetry": "E", "area_percent_of_strongest": 1, "kinetic_energy_and_motion": "O 91%; stretches Zr–O"}, {"frequency_cm-1": 409, "symmetry": "E", "area_percent_of_strongest": 1, "kinetic_energy_and_motion": "O 92%; stretches Zr–O"}, {"frequency_cm-1": 422, "symmetry": "A1", "area_percent_of_strongest": 36, "kinetic_energy_and_motion": "O 85%"}, {"frequency_cm-1": 434, "symmetry": "B2", "area_percent_of_strongest": 3, "kinetic_energy_and_motion": "O 96%"}, {"frequency_cm-1": 453, "symmetry": "E", "area_percent_of_strongest": 25, "kinetic_energy_and_motion": "O 97%"}, {"frequency_cm-1": 454, "symmetry": "E", "area_percent_of_strongest": 16, "kinetic_energy_and_motion": "O 97%; stretches Zr–O"}, {"frequency_cm-1": 487, "symmetry": "E", "area_percent_of_strongest": 11, "kinetic_energy_and_motion": "O 98%; stretches Zr–O"}, {"frequency_cm-1": 506, "symmetry": "A1", "area_percent_of_strongest": 5, "kinetic_energy_and_motion": "O 86%"}, {"frequency_cm-1": 512, "symmetry": "E", "area_percent_of_strongest": 1, "kinetic_energy_and_motion": "O 80%, Sc 15%; stretches Zr–O"}, {"frequency_cm-1": 520, "symmetry": "B2", "area_percent_of_strongest": 1, "kinetic_energy_and_motion": "O 97%; stretches Zr–O"}, {"frequency_cm-1": 522, "symmetry": "E", "area_percent_of_strongest": 16, "kinetic_energy_and_motion": "O 99%; stretches Zr–O"}, {"frequency_cm-1": 565, "symmetry": "A1", "area_percent_of_strongest": 1, "kinetic_energy_and_motion": "O 90%; stretches Zr–O"}, {"frequency_cm-1": 565, "symmetry": "B2", "area_percent_of_strongest": 41, "kinetic_energy_and_motion": "O 96%; stretches Zr–O"}, {"frequency_cm-1": 567, "symmetry": "E", "area_percent_of_strongest": 15, "kinetic_energy_and_motion": "O 100%; stretches Zr–O"}, {"frequency_cm-1": 600, "symmetry": "B2", "area_percent_of_strongest": 2, "kinetic_energy_and_motion": "O 84%; stretches Sc–O"}, {"frequency_cm-1": 608, "symmetry": "E", "area_percent_of_strongest": 28, "kinetic_energy_and_motion": "O 100%; stretches Zr–O"}, {"frequency_cm-1": 629, "symmetry": "E", "area_percent_of_strongest": 28, "kinetic_energy_and_motion": "O 99%; stretches Zr–O"}, {"frequency_cm-1": 641, "symmetry": "E", "area_percent_of_strongest": 31, "kinetic_energy_and_motion": "O 99%; stretches Zr–O"}, {"frequency_cm-1": 642, "symmetry": "A1", "area_percent_of_strongest": 3, "kinetic_energy_and_motion": "O 81%"}, {"frequency_cm-1": 646, "symmetry": "B2", "area_percent_of_strongest": 2, "kinetic_energy_and_motion": "O 82%"}, {"frequency_cm-1": 655, "symmetry": "A1", "area_percent_of_strongest": "<1", "kinetic_energy_and_motion": "O 81%, Zr 19%; stretches Zr–O"}, {"frequency_cm-1": 659, "symmetry": "B2", "area_percent_of_strongest": 1, "kinetic_energy_and_motion": "O 83%, Zr 17%; stretches Zr–O"}, {"frequency_cm-1": 663, "symmetry": "A1", "area_percent_of_strongest": "<1", "kinetic_energy_and_motion": "O 85%, Zr 15%; stretches Zr–O"}, {"frequency_cm-1": 670, "symmetry": "B2", "area_percent_of_strongest": 2, "kinetic_energy_and_motion": "O 88%; stretches Zr–O"}, {"frequency_cm-1": 680, "symmetry": "E", "area_percent_of_strongest": 38, "kinetic_energy_and_motion": "O 93%; stretches Sc–O"}, {"frequency_cm-1": 680, "symmetry": "A1", "area_percent_of_strongest": "<1", "kinetic_energy_and_motion": "O 94%; stretches Zr–O"}, {"frequency_cm-1": 701, "symmetry": "B2", "area_percent_of_strongest": 3, "kinetic_energy_and_motion": "O 99%; stretches Zr–O"}], "optical_modes_by_where_symmetry_allows_them": {"Raman": "13A1", "Raman and infrared": "15B2 + 28E"}, "mean_electronic_permittivity": 5.01}, "structure": {"cell": {"a": 3.597, "c": 25.477}, "sites": [["Sc", "2g", 0, 0.5, 0.4479], ["Zr", "2g", 0, 0.5, 0.05], ["Zr", "2g", 0, 0.5, 0.2519], ["Zr", "2g", 0, 0.5, 0.6458], ["Zr", "2g", 0, 0.5, 0.8495], ["O", "1a", 0, 0, 0], ["O", "1b", 0.5, 0.5, 0], ["O", "1c", 0.5, 0.5, 0.5], ["O", "2e", 0, 0, 0.1048], ["O", "2e", 0, 0, 0.2091], ["O", "2e", 0, 0, 0.313], ["O", "2e", 0, 0, 0.4172], ["O", "2f", 0.5, 0.5, 0.0962], ["O", "2f", 0.5, 0.5, 0.1939], ["O", "2f", 0.5, 0.5, 0.2934], ["O", "2f", 0.5, 0.5, 0.3942]], "relaxed_in": "r²SCAN", "starting_structure": "a calculated one from the Alexandria database"}, "ground_state": {"method": "r²SCAN", "program": "dft", "energy_above_hull_meV_per_atom": 77, "magnetic_order": "none"}, "notes_on_the_results": {"notes": ["Its lines under 50 cm⁻¹ aren't counted among the strongest, in the shares or in the efficiencies. They lie close to the laser's own line, and their areas go nearly as the inverse square of an unsure frequency. As calculated, and in percent of the strongest line above 50 cm⁻¹, those areas are under 1 at 34, 1 at 36 and 1 at 43 cm⁻¹.", "The line at 282 cm⁻¹ is 83% as strong as the strongest, so a small error could make them change places.", "In the vibration at 308 cm⁻¹, with the largest move of an atom taken as 0.1 Å, the first-order changes of length include −0.03 to +0.03 Å for Sc–O (1.96 to 2.26 Å long, and changing most at 2.24) and −0.05 to +0.07 Å for Zr–O (2.07 to 2.41 Å long, and changing most at 2.37).", "For the three strongest lines above 50 cm⁻¹, the sites with at least 15% of the kinetic energy are: O4 (17%) in the A1 line at 308 cm⁻¹; Zr3 (23%), Zr2 (19%) and O5 (18%) in the A1 line at 282 cm⁻¹; O3 (68%) and Sc (17%) in the E line at 278 cm⁻¹. An element's sites are numbered in the structure's order.", "Polar modes are given at their transverse frequencies, with only the Raman area that is scattered within about 15 cm⁻¹ of those. Their longitudinal and oblique waves scatter at other frequencies, up to 738 cm⁻¹, and are left out of the lines, the total and the shares."]}, "run_times": {"this_property": ["r²SCAN DFPT Γ-point phonons, permittivity and Born charges with their ground state (29 atoms, 49 k-points, further k-points of its own for the field's response): 5.7 min on 4 vCPUs (AMD EPYC).", "r²SCAN DFPT Γ-point phonons with their ground state (29 atoms, 98 k-points): 2.2 min on 16 vCPUs (AMD EPYC).", "r²SCAN DFPT Raman tensors and χ⁽²⁾ with their ground state (29 atoms, 25 k-points, 36-point k-mesh for the density and further k-points of its own for the field's response): 72 s on 16 vCPUs (AMD EPYC).", "Together these used 77 vCPU-minutes."]}}